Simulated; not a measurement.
{"formula": "CsAgCeBr5", "space_group": "C2/c", "property": "altermagnetism and spin splitting", "method": {"name": "r²SCAN+U (U = 1 eV on Ce)", "program": "dft", "known_error": "Its classing of a given order agreed with a second analysis for all 137 antiferromagnets in our tests, and r²SCAN overstated the largest splitting by 40% in the one metal that we set against photoemission (Yang et al., arXiv:2405.12575)."}, "notes": ["These values belong to the calculated collinear order, which may well not be the real one, and another order would have others.", "The remaining notes are on the crystal's structure and ground state.", "In our tests on UO₂, CeO₂ and CeF₃, the gap in r²SCAN+U was about 1 to 3 eV too narrow (against the measured gaps in Chen and Kaltsoyannis, J. Phys. Chem. C 126, 11426, 2022; Lukens et al., Chemical Science, 2023; and Itoh et al., Journal of Luminescence, 2009).", "r²SCAN+U can choose the wrong magnetic order, or give one to a crystal that really has none."], "caution": "Some of these results are doubtful; see the notes after them.", "structure": {"cell": {"a": 9.612, "b": 13.051, "c": 10.996, "beta": 110.59}, "sites": [["Cs", "4e", 0, 0.353, 0.25], ["Ag", "4e", 0, 0.6888, 0.25], ["Ce", "4a", 0, 0, 0], ["Br", "4e", 0, 0.0764, 0.25], ["Br", "8f", 0.1099, 0.2037, 0.5955], ["Br", "8f", 0.1954, 0.4289, 0.9408]], "relaxed_in": "r²SCAN+U (U = 1 eV on Ce)", "starting_structure": "a calculated one from the Alexandria database"}, "values": {"is_altermagnet": true, "largest_spin_moment_within_a_sphere_μB": 1.01, "wave_type": "d", "mean_splitting_in_the_top_1_eV_of_filled_states_eV": 0.003, "mean_splitting_in_the_bottom_1_eV_of_empty_states_eV": 0.005, "largest_splitting_in_those_filled_states_eV": 0.017, "is_clearly_below_other_sorts_of_order": false, "best_other_order_less_best_altermagnet_meV_per_magnetic_atom": 0.0}, "ground_state": {"method": "r²SCAN+U", "program": "dft", "energy_above_hull_meV_per_atom": 44, "magnetic_order": "antiferromagnetic", "kind_of_order_is_decided_in_this_method": false}, "notes_on_the_results": {"notes": ["In the calculated order, spins are opposed in all of the Ce–Ce pairs at 5.50 Å. The real crystal's pattern can be another.", "It is an altermagnet, of d-wave type. No translation or inversion takes one spin's atoms to the other's, but a twofold rotation does. So the two spins' bands are split, with a sign that changes across two surfaces through Γ. Of the orders that were searched, the best that isn't an altermagnet lies within 0.5 meV per Ce of it, which is too close to rank. That compares the best order of each sort on the structure and k-points of the search's rougher runs, and so leaves out what each gains by relaxing. The two oppose about the same shares of the near pairs of spins, so a list of orders by those shares may show them as one. An order that alternates from cell to cell is no altermagnet. For each of the 5 distinct ways to double the cell, the one that is most like this order was also run, with no atom moved from this order's own relaxed structure. The lowest of those, which alternates across the (010) planes, lies within 0.5 meV per Ce of it, which is too close to rank. The energy that is given for the best other order counts the lowest of the doubled cells too.", "The splittings leave out spin–orbit coupling, and are between each band and the same band of the other spin at its k-point. A mean splitting is over a mesh of 251 k-points that is skewed to keep off the planes where symmetry allows no splitting. The largest splitting found in the top 1 eV of the filled states is 0.017 eV, between −0.78 and −0.76 eV from the valence top, at the zone-boundary point k = (0.5, 0.5, −0.5). Bands are paired in order of energy, which understates a splitting where they cross. Here k is in the reciprocal axes of the conventional cell.", "The remaining notes are on the crystal's structure and ground state.", "The magnetic order is undecided, since the lowest states are too close to rank with confidence.", "The gap depends on the order: in r²SCAN+U and on the same k-points, another state, with a net moment of 1.0 μB per formula unit, has a gap that is 0.05 eV narrower."]}, "run_times": {"this_property": ["r²SCAN+U single point with band energies (16 atoms, 63 k-points, bands at 125 k-points, spin-polarised): 3.0 min on 16 vCPUs (Intel Xeon).", "r²SCAN+U single point, 6 runs (spin-polarised): from 2.0 min (16 atoms, 4×4×4 k-mesh) to 18 min (32 atoms, 32 k-points) on 16 vCPUs, summing to 52 min.", "Together these used 15 vCPU-hours."]}}